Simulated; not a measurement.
{"property": "migration barrier of a dopant or an impurity", "host": "WSe2", "host_structure": "bulk 2H", "guest": "Br", "defect": "interstitial Br", "charge": 1, "unpaired_electrons": 0, "choice_of_charge": "A rough first look in r²SCAN tried the charges +1 and −1. This one was taken as the lowest of those over part of the gap. It needn't be the stable one at a given Fermi level.", "definition": "The highest point of the lowest path that was found on which the guest can travel without end in at least one direction, counted from the defect's lowest form (a form is a relaxed local minimum), at a fixed charge and spin. As for diffusion in equilibrium, the path needn't pass through that form, though a guest that starts there has to get out of it first. The guest may take a host atom's site while that atom stays beside it (within 3.3 Å for the lowest form, unless the path has a lower one, and about 4.7 Å on the way, or 0.3 Å more in the larger cell). It leaves out the energy to form the defect, and any trapping at others.", "method": "Plane-wave PAW DFT in our DFT code, on the host's measured lattice (Schutte et al., 1987, doi:10.1016/0022-4596(87)90057-0), with the supercell fixed and all atoms free, but for one far atom in each layer, whose two coordinates along the layer were fixed to keep the layers in register. Forms were relaxed from many starts and joined by climbing-image elastic bands, in r²SCAN at 420 eV, in 72 sites with one mean-value k-point. The search then went on from its low forms and hops in 192 sites with one mean-value k-point. In all it took 71 relaxations and 35 bands in r²SCAN. r²SCAN's barrier is from single points on the deciding structures, at 520 eV with 2×2×2 k-points. HSE06's adds to each of those the change from r²SCAN to HSE06 in the 72-site cell, where both relaxed the forms and the bands. HSE06 had no search of its own. The barrier has no spin polarisation. Single points at 420 eV, with the searches' k-points, then tested the lowest form and the highest saddle against r²SCAN's triplet and, if that lay under 2.5 eV above, against a start with opposite spins. Warnings about magnetism can come from those. A charged cell has a uniform background, and no correction, which would nearly cancel in a barrier. There is no zero-point, thermal, spin–orbit or added dispersion term.", "known_errors": "Against measured barriers of interstitials, r²SCAN missed 13 in covalent semiconductors, mostly silicon, by 0.11 eV on average (at worst 0.75 too low); 5 of H, Li and He in TiO₂, SnO₂ and In₂O₃ by 0.42 eV on average (at worst 1.15 too low); and 10 loosely measured ones, most in nitrides, by 0.43 eV on average (at worst 1.15 too low). HSE06 did about as well. None was of a halogen or in HfO₂, ZrO₂ or Al₂O₃, and a measured barrier can include trapping or be along a harder direction. The search can miss a lower form or path. A second one, with other random starts and twice the effort, moved 3 of 97 barriers by over 0.1 eV. VASP, on the same structures, came within 0.02 eV of 18 r²SCAN barriers of closed-shell defects in hosts with a gap, on average, and 0.11 at worst.", "migration_barrier_eV": {"r2SCAN": 0.26, "HSE06": 0.25}, "r2SCAN_barrier_is_for_travel": "within the (0 0 1) plane", "directions": {"about": "These are r²SCAN's as relaxed, and those by extent count from form A. Directions and planes are in the conventional cell, and stand for their equivalents, which together may span more dimensions than one path does. All but the lowest had a lighter search, and so are upper bounds.", "r2SCAN_barriers_by_extent_of_travel_eV": {"within the (0 0 1) plane": 0.25}}, "path": {"about": "Structures and energies here are r²SCAN's as relaxed, before the final single points, and energies count from form A. A letter stands for all of a form's copies by symmetry, and a hop may be taken either way. Up to five of the lowest forms are listed, with those on the path. Other atoms than those named may lie well off their sites.", "forms": {"A": {"r2SCAN_energy_eV": 0.0, "is": "Br between the sites. Nearest to the guest are 2 Se at 2.35 Å."}, "B": {"r2SCAN_energy_eV": 0.65, "is": "Br between the sites. Nearest to the guest are 6 Se at 2.73 to 2.74 Å."}, "C": {"r2SCAN_energy_eV": 1.09, "is": "Br on a site of Se, with a displaced Se atom 3.0 Å from it. Nearest to the guest are 3 W at 2.54 to 2.59 Å and 1 Se at 3.04 Å."}, "D": {"r2SCAN_energy_eV": 1.5, "is": "Br between the sites. Nearest to the guest are 1 Se at 2.26 Å, 1 W at 2.66 Å and 2 Se at 2.78 to 2.81 Å."}, "E": {"r2SCAN_energy_eV": 4.68, "is": "Br between the sites. Nearest to the guest are 3 W at 2.39 to 2.40 Å and 3 Se at 2.52 Å."}}, "hops": [{"hop": 1, "between": ["A", "A"], "largest_moves": "Br by 1.6 Å", "r2SCAN_energies_along_it_eV": [0.0, 0.12, 0.25, 0.2, 0.0], "is_the_highest": true}], "a_sequence_of_hops_that_repeats": [1], "at_the_highest_saddle": "Nearest to the guest are 1 Se at 2.19 Å."}, "r2SCAN_as_relaxed_by_sites_in_the_supercell_eV": {"72": 0.21, "192": 0.25, "72, for the larger cell's form and saddle": 0.21}, "structures": {"about": "The cells are the host's measured ones. The atoms are those within 4.5 Å of the guest, in Å from it, as r²SCAN relaxed them. The saddle needn't lie beside the lowest form.", "space_group": "P6_3/mmc (194)", "conventional_cell_ang": [[3.282, 0.0, 0.0], [-1.641, 2.842, 0.0], [0.0, 0.0, 12.96]], "supercell_ang": [[13.128, 0.0, 0.0], [-6.564, 11.369, 0.0], [0.0, 0.0, 25.92]], "lowest_form": ["Br 0.00 0.00 0.00", "Se 0.84 -0.48 -2.14", "Se -0.85 0.48 2.14", "Se 0.85 -2.37 1.81", "Se -0.86 2.38 -1.81", "Se 2.48 0.44 1.82", "Se -2.49 -0.44 -1.81", "W -0.91 0.52 -3.54", "W 0.90 -0.52 3.55", "Se -0.83 -3.29 -1.74", "Se 2.44 2.36 -1.74", "Se 0.82 3.29 1.74", "Se -2.44 -2.36 1.74", "W 0.80 -2.48 -3.50", "W 2.55 0.54 -3.50", "W -0.81 2.48 3.50", "W -2.55 -0.54 3.50", "Se 2.43 -3.30 -1.73", "Se 4.08 -0.46 -1.73", "Se -2.44 3.30 1.74", "Se -4.08 0.46 1.74"], "highest_saddle": ["Br 0.00 0.00 0.00", "Se 0.09 0.05 -2.19", "Se -1.62 1.04 2.06", "Se 0.09 -1.92 2.06", "Se 1.78 1.03 2.04", "Se -1.53 -2.77 -1.57", "Se -3.17 0.07 -1.57", "Se 1.70 -2.77 -1.56", "Se -1.55 2.86 -1.56", "W 0.09 0.05 3.66", "Se 3.34 0.06 -1.56", "Se 1.73 2.86 -1.56", "W 0.09 -2.02 -3.37", "W -1.71 1.09 -3.37", "W 1.89 1.09 -3.36", "Se -3.18 -1.84 1.94", "Se 0.09 3.82 1.94", "Se 3.35 -1.84 1.94"]}, "warnings_in_any_run_including_those_set_aside": {"cutoff_below_recommended": "The cutoff of 420 eV is below the recommended 500 eV.", "changed_orbitals": "An atom's p, d or f electrons moved to other orbitals or atoms between two SCF runs.", "barrier_in_doubt": "The path is highest at an end point, so it has no barrier, to the accuracy of force_tolerance.", "neb_end_point": "The last end point has a residual force of 0.162 eV/Å, so the barrier from this end point is underestimated.", "neb_electronic_states": "The barrier may be based on energies from two different electronic states.", "lost_moment": "An atom or the cell lost its initial magnetic moment."}, "run_times": ["a first look at one charge, with several r²SCAN relaxations side by side, in our DFT code (73 atoms): 335 s on 16 vCPUs (AMD EPYC).", "a stretch of the search, which is many r²SCAN relaxations and elastic bands, in our DFT code, 2 runs (73 atoms): 540 to 6,583 s each on 16 vCPUs (AMD EPYC).", "r²SCAN single point, in our DFT code, 2 runs (73 atoms): 28 to 40 s each on 16 vCPUs (AMD EPYC).", "a stretch of the search, which is many r²SCAN relaxations and elastic bands, in our DFT code (193 atoms): 5,099 s on 32 vCPUs (AMD EPYC).", "r²SCAN single point, at the higher cutoff and on the finer mesh, in our DFT code, 2 runs (193 atoms): 540 to 587 s each on 16 vCPUs (AMD EPYC).", "relaxations in r²SCAN and then in HSE06, in our DFT code (73 atoms): 230 s on 16 vCPUs (AMD EPYC).", "elastic bands in r²SCAN and then in HSE06, with their ends' relaxations, in our DFT code (73 atoms): 752 s on 16 vCPUs (AMD EPYC).", "HSE06 single point, in our DFT code (73 atoms): 126 s on 16 vCPUs (AMD EPYC).", "r²SCAN single points that test a closed shell against spin-polarised states, in our DFT code (193 atoms): 688 s on 32 vCPUs (AMD EPYC).", "r²SCAN and HSE06 single points that test a closed shell against spin-polarised states, in our DFT code, 2 runs (73 atoms): 652 to 741 s each on 16 vCPUs (AMD EPYC)."]}